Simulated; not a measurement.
{"formula": "CdS", "space_group": "Pmmn", "property": "lattice thermal conductivity", "of": {"temperature_K": 600}, "method": {"name": "the phonons' Boltzmann equation with three-phonon, four-phonon and isotope scattering, and wave-like tunnelling between branches, on forces from r²SCAN+rVV10", "program": "The DFT code, phono3py 4.13 and FourPhonon 1.3, with our own scripts for the force constants", "known_error": "In our tests near 300 K, some in PBEsol, crystals that were too anharmonic for this method or had imaginary modes came out at 0.3 to 4 times the measured value."}, "notes": ["An element's sites are numbered in the order in which the structure lists them.", "Wavevectors q are in the reciprocal axes of the conventional cell.", "The remaining notes are on the crystal's structure and ground state.", "The gap in r²SCAN+rVV10 is typically 20 to 30% too narrow, by our tests."], "caution": "Some of these results are doubtful; see the notes after them.", "structure": {"origin_choice": 2, "cell": {"a": 4.163, "b": 12.899, "c": 6.083}, "sites": [["Cd", "2a", 0.25, 0.25, 0.0881], ["Cd", "4e", 0.25, 0.6044, 0.4188], ["S", "2b", 0.25, 0.75, 0.1473], ["S", "4e", 0.25, 0.0945, 0.3406]], "relaxed_in": "r²SCAN+rVV10", "starting_structure": "a calculated one from the Alexandria database"}, "values": {"conductivity_W_per_m_K": null}, "ground_state": {"method": "r²SCAN+rVV10", "program": "dft", "energy_above_hull_meV_per_atom": 101, "magnetic_order": "none"}, "notes_on_the_results": {"notes": ["The conductivity isn't settled, since in displacements as large as thermal motion's at 600 K the cubic forces are 33.3% of the harmonic ones, and we trust force constants of the lattice at rest only up to 30%. Its phonons' widths are on average 6.6% of their frequencies. The fitted force constants give no imaginary phonon.", "The solution itself came to 1.01 W/(m K), as a mean over directions. That and the figures below may be far off, and count as no values. In our tests, crystals that were too anharmonic mostly came out at 0.4 to 0.9 times their measured conductivities, but CuI at 4 times. The force constants were fitted to the forces in 118 randomly displaced supercells, with Born charges found by perturbation theory with r²SCAN.", "By direction, the solution came to 1.42 W/(m K) along a, 0.92 along b and 0.69 along c.", "The heat capacity is 1.49 MJ/(m³ K). In displacements as large as classical thermal motion's, the cubic forces are 33% of the harmonic ones. The strongest bonds set that figure, which says little of a loosely held atom. Over all the modes, most of which carry little heat, the phonons' widths are on average 6.6% of their frequencies, and would be 4.4% without four-phonon scattering. Four-phonon collisions make 34% of the scattering of those that carry the heat.", "Half of the heat is carried by phonons below 29 cm⁻¹, and nine tenths below 99, in a spectrum that reaches 346 and whose widest gap runs from 151 to 186. Half is carried by free paths of over 9.9 nm, in modes that hold 1.7% of the heat capacity. Half is carried by phonons that are faster than 1.4 km/s, and half by those that live longer than 6.7 ps. These medians follow whichever modes still carry the heat, so more scattering can raise them. Those figures are of the mean over directions. In the worst one, half of the heat is carried by modes that hold 0.29% of the heat capacity, and the carriers' velocities have a median component that way of 1.1 km/s, and their lifetimes a median of 11 ps. In the best, those are 1.2%, 1.2 km/s and 6.3 ps.", "By frequency, in steps of 20 cm⁻¹ from zero, the shares of the heat are 33, 30, 16, 7, 4, 4 and 2%, with 4% above 140. By branch, counted from the lowest at each wavevector, the first 6 carry 20, 29, 10, 5, 2 and 3%, and the other 30 together 31%.", "These are the 8 modes with the largest shares of the heat on this mesh of 675 wavevectors, each with its number of equivalent wavevectors, its frequency, speed and lifetime, and their joint share: branch 2 at q = (1/15, 0, 0), ×2, 9 cm⁻¹, 1.8 km/s, 130 ps, 3.5%; branch 2 at q = (0, 0, 1/9), ×2, 10 cm⁻¹, 1.6 km/s, 130 ps, 3.3%; branch 2 at q = (1/15, 1/5, 0), ×4, 15 cm⁻¹, 2.0 km/s, 46 ps, 2.5%; branch 3 at q = (1/15, 0, 0), ×2, 20 cm⁻¹, 3.6 km/s, 22 ps, 2.3%; branch 2 at q = (1/15, 1/5, 1/9), ×8, 18 cm⁻¹, 1.9 km/s, 23 ps, 2.1%; branch 1 at q = (1/15, 1/5, 1/9), ×8, 12 cm⁻¹, 1.3 km/s, 35 ps, 1.6%; branch 2 at q = (0, 1/5, 1/9), ×4, 12 cm⁻¹, 1.4 km/s, 50 ps, 1.6%; branch 2 at q = (1/15, 0, 1/9), ×4, 12 cm⁻¹, 1.4 km/s, 43 ps, 1.3%. The modes nearest Γ also stand for the longer waves that the mesh misses, so their shares, and those of the lowest frequencies, depend on the mesh. The four-phonon rates are sampled at random, so the lifetime and share of a mode that is scattered mostly that way can be far off.", "It would be 57% higher without four-phonon scattering, the same with one isotope of each element, and 2% lower by relaxation times, which treat every collision as resisting the flow. Tunnelling between modes gives 16% of it, or 0.16 W/(m K), which is left out of the shares of the heat above. Our own correction for the longest sound waves, which phono3py's mesh samples poorly, gives 9% of the conductivity. In grains of 100 nm, whose walls scatter every phonon, it is 0.84 W/(m K), or 83% as much. That includes 0.16 W/(m K) of tunnelling, which was calculated again with the walls' scattering added to the modes' widths. Of the heat in those grains, tunnelling aside, half is carried below 36 cm⁻¹ and nine tenths below 107, and the lowest three branches carry 50%. With tunnelling, the conductivity within such a grain is 1.16 W/(m K) along a, 0.81 along b and 0.55 along c. Tunnelling isn't calculated again for the mean values without four-phonon scattering and with one isotope of each element, but is held at 0.16 W/(m K).", "By the fitted force constants, the lowest optical mode at Γ is 28 cm⁻¹, moving the atoms mostly along a, with 81% of its kinetic energy on Cd (81% on Cd2) and 19% on S (19% on S2); and the lowest mode of the waves that double the cell, at q = (0, 0, 1/2), is 14 cm⁻¹, with 77% of its kinetic energy on Cd (56% on Cd2 and 21% on Cd1) and 23% on S (16% on S2). Under 40 cm⁻¹ the fit can be off by tens of cm⁻¹, and can hide a weak instability. A mode can be low because its atoms are heavy, so these shares needn't show which atom is held most loosely.", "At 600 K its phonons are strongly damped. Heat then also shifts their frequencies, which is left out, and can change the value by a third or more.", "A separate calculation of its harmonic spectrum, by frozen waves, found no imaginary mode at its own wavevectors.", "The remaining notes are on the crystal's structure and ground state.", "The crystal lies 101 meV per atom above another structure of this formula, a measured one (COD 1011054) in space group P6_3mc."]}, "run_times": {"this_property": ["Drawing of randomly displaced supercells: 1 s on 4 vCPUs (Intel Xeon).", "r²SCAN+rVV10 single point, 122 runs: from 8 s (48 atoms, 4 k-points) to 61 s (60 atoms, 16 k-points) on 16 vCPUs, summing to 38 min.", "r²SCAN DFPT permittivity and Born charges with their ground state (12 atoms, 60 k-points, further k-points of its own for the field's response): 60 s on 16 vCPUs (Intel Xeon).", "phono3py and FourPhonon, phonon Boltzmann transport with three-phonon scattering and randomly sampled four-phonon processes, after a fit of force constants to given forces (12 atoms, 675 three-phonon q-points): 2.7 min on 16 vCPUs (AMD EPYC).", "Together these used 11 vCPU-hours."]}}